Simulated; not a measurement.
{"formula": "C22H28N2O2S2", "space_group": "C2", "property": "band gap", "method": {"name": "HSE06, without phonons or spin–orbit coupling, but for the values that name the coupling", "program": "dft", "known_error": "In our tests on crystals of molecules or rare-gas atoms, HSE06's gap was 2 to 4.6 eV narrower than our G₀W₀'s and 3.8 narrower than one measured band gap, though 0.3 above one edge of absorption."}, "notes": ["Coordinates of k are in the reciprocal axes of the conventional cell."], "values": {"band_gap_eV": 4.22, "gap_type": "indirect", "valence_top_at": "zone-boundary point k = (1, 0, 0)", "conduction_bottom_at": "zone-boundary point k = (1, 0, −0.5)", "least_direct_gap_eV": 4.35, "least_direct_gap_at": "zone-boundary point k = (0.5, 0.5, −0.5)", "band_gap_with_spin_orbit_eV": 4.22}, "structure": {"cell": {"a": 19.593, "b": 8.763, "c": 5.925, "beta": 91.25}, "sites": [["C", "4c", 0.0622, 0, 0.2536], ["C", "4c", 0.0671, 0.5429, 0.7636], ["C", "4c", 0.0851, 0.6772, 0.6556], ["C", "4c", 0.0955, 0.5087, 0.9754], ["C", "4c", 0.1315, 0.7771, 0.7586], ["C", "4c", 0.1346, 0.0521, 0.2043], ["C", "4c", 0.1419, 0.6082, 0.0772], ["C", "4c", 0.1588, 0.1872, 0.3504], ["C", "4c", 0.1608, 0.7429, 0.9688], ["C", "4c", 0.2122, 0.8483, 0.0786], ["C", "4c", 0.2351, 0.0015, 0.4146], ["H", "4c", 0.0308, 0.4647, 0.685], ["H", "4c", 0.0503, 0.8916, 0.1708], ["H", "4c", 0.0567, 0.9855, 0.4359], ["H", "4c", 0.0638, 0.7039, 0.4898], ["H", "4c", 0.0808, 0.4046, 0.0607], ["H", "4c", 0.1176, 0.25, 0.4298], ["H", "4c", 0.1377, 0.0806, 0.0242], ["H", "4c", 0.1456, 0.8815, 0.6734], ["H", "4c", 0.164, 0.5827, 0.2425], ["H", "4c", 0.1893, 0.2662, 0.2502], ["H", "4c", 0.2323, 0.9277, 0.9516], ["H", "4c", 0.2217, 0.5473, 0.6811], ["H", "4c", 0.2551, 0.7814, 0.1469], ["H", "4c", 0.2461, 0.4207, 0.4583], ["O", "4c", 0.2003, 0.1199, 0.5247], ["N", "4c", 0.1834, 0.9311, 0.2673], ["S", "4c", -0.002, 0.1406, 0.1722]], "relaxed_in": "r²SCAN+rVV10", "starting_structure": "a measured one from the Crystallography Open Database"}, "ground_state": {"method": "r²SCAN+rVV10", "program": "dft", "energy_above_hull_meV_per_atom": 185, "band_gap_eV": 3.16, "magnetic_order": "none"}, "notes_on_the_results": {"notes": ["Spin–orbit coupling doesn't change the gap in r²SCAN on this structure, and so is taken not to change HSE06's.", "The remaining notes are on the crystal's structure and ground state.", "Its volume ends 7% smaller than in the measured structure from which it began. The calculation leaves out thermal and zero-point expansion."]}, "run_times": {"this_property": ["HSE06 single point with band energies (56 atoms, 12 k-points, bands at 4 k-points): 31 s on 16 vCPUs (AMD EPYC).", "r²SCAN single point, 2 runs (56 atoms): 10 s (24 k-points) and 31 s (96 k-points) on 16 vCPUs.", "r²SCAN single point with band energies, 2 runs (56 atoms, 24 k-points): 25 s (bands at 49 k-points) and 29 s (bands at 68 k-points) on 16 vCPUs (AMD EPYC).", "r²SCAN+SOC single point with band energies (56 atoms, 24 k-points, with a search for the band edges over many further k-points): 1.8 min on 16 vCPUs (AMD EPYC).", "Together these used 62 vCPU-minutes.", "Of these, the runs added for a study of the band edges with spin–orbit coupling (methods run: r²SCAN, r²SCAN+SOC) used 54 vCPU-minutes.", "A calculation may also rest on runs that weren't added for it."]}}